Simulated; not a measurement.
{"material": "amorphous Hf₅₂Al₃₃Si₁₅ oxide", "family": "amorphous high-κ oxides", "design": {"base": "Hf", "second": "Si", "second_percent": 15, "third": "Al", "third_percent": 33, "fourth": null, "fourth_percent": 0, "nitrogen": 0}, "nominal_atomic_percent": {"Al": 11.64, "Hf": 18.34, "O": 64.73, "Si": 5.29}, "method": "One cell of this glass, which learned potentials quenched from the melt and DFT then relaxed. One cell's values scatter about the glass's. Springs kept the hot anions from pairing. So fast a quench leaves more disorder than a real glass has, and the composition may really crystallise or unmix. VASP then calculated the cells in r²SCAN+rVV10 at one k-point, without spin. A cell counts as relaxed if no force is over 0.15 eV/Å. A learned potential proposes how the ions follow a strain or a field, and directions in which it slides are pinned. That can leave one cell's modulus a fifth too high. The moduli are Voigt's averages, an upper bound. Neighbours are counted within 1.32 times the cation's usual distance to its three nearest anions, and their means are over the cations. The mean bond length averages each kind of bond's median. The formation energy is from the elements' crystals and molecules, whose runs had their own cutoff and k-meshes, with no correction. The electrons' responses are plain r²SCAN's. The spectrum is of independent electrons on a finer mesh, with the empty bands raised by HSE06's shift. Tauc's line is fitted where α is 30,000 to 200,000 per cm, and no gap is given where it ends well below the cells' lowest transitions. The index is at 633 nm, from ε∞ in a finite field, with that spectrum's dispersion.", "check_against_measurements": {"summary": "Against measurements on dense films and bulk glasses of oxides and oxynitrides, this method's mean error, and its root-mean-square error in a change, were: density 1% low and 5% (45 cases); Young's modulus 18% low and 21% (29 cases); index 1% high and 3% (34 cases); dielectric constant κ 3% low and 37% (76 cases); Tauc gap 13% low and 23% (31 cases, and 1 with no value). Over amorphous materials of all sorts, they were 1% high and 2% for 50 bond lengths, and 1% high and 13% for 53 coordination numbers. No formation energy or thermal conductivity was compared.", "properties": {"density": {"bar": "met", "least_change_taken_as_resolved": "12%"}, "Young's modulus": {"bar": "missed, with an error in a change of 21% (23% among films), against a bar of 11% and 64% for predicting no change", "least_change_taken_as_resolved": "26%"}, "refractive index": {"bar": "missed, with an error in a change of 4.1% among films, against a bar of 3.5% and 19% for predicting no change", "least_change_taken_as_resolved": "7%"}, "dielectric constant κ": {"bar": "missed, with an error in a change of 37% (45% among films), against a bar of 15% and 90% for predicting no change", "least_change_taken_as_resolved": "57%"}, "Tauc gap": {"bar": "missed, with an error in a change of 23%, against a bar of 9% and 39% for predicting no change", "least_change_taken_as_resolved": "26%"}, "mean bond length": {"bar": "missed, with an error in a change of 2.7% among films, against a bar of 2% and 22% for predicting no change", "least_change_taken_as_resolved": "4%"}, "mean coordination number": {"bar": "missed, with an error in a change of 13% (15% among films), against a bar of 10% and 69% for predicting no change", "least_change_taken_as_resolved": "17%"}}}, "atoms_in_the_cell": {"Al": 12, "Hf": 18, "O": 64, "Si": 5}, "density_g_per_cm3": 6.734, "youngs_modulus_gpa": 129.763, "mean_coordination": 5.514, "mean_bond_length_angstrom": 1.974, "formation_energy_ev_per_atom": -3.442, "bulk_modulus_gpa": 110.973, "shear_modulus_gpa": 49.713, "failures": [], "structure_from_the_learned_potential": {"cubic_cell_side_angstrom": 10.527, "positions_angstrom": {"Al": [[9.065, 0.795, 5.449], [2.126, 6.972, 4.037], [8.128, 4.786, 9.032], [5.571, 3.828, 0.107], [3.417, 5.355, 9.182], [10.246, 8.454, 8.954], [7.361, 9.918, 3.446], [8.225, 8.876, 0.698], [10.282, 8.667, 4.361], [5.841, 0.58, 5.837], [5.713, 1.785, 2.605], [2.407, 9.82, 6.079]], "Hf": [[1.375, 6.874, 6.805], [6.228, 6.98, 9.808], [4.686, 7.691, 6.675], [2.907, 8.334, 9.552], [0.106, 0.988, 0.5], [4.666, 4.957, 3.413], [7.776, 2.099, 7.777], [9.981, 3.823, 2.347], [4.186, 9.986, 3.671], [4.937, 3.901, 7.215], [0.308, 6.273, 0.461], [2.206, 2.408, 5.047], [8.303, 7.057, 6.605], [10.085, 4.38, 5.514], [7.109, 3.799, 4.909], [8.009, 6.78, 2.855], [0.646, 4.085, 8.463], [2.557, 3.745, 1.483]], "O": [[9.592, 7.974, 10.505], [5.002, 8.679, 8.669], [7.171, 9.108, 9.688], [0.254, 10.12, 9.222], [8.809, 0.073, 0.655], [2.48, 0.458, 4.646], [6.269, 2.387, 0.881], [6.226, 2.348, 6.296], [3.528, 2.756, 6.451], [7.682, 1.48, 9.618], [0.927, 2.481, 1.515], [6.119, 3.352, 3.267], [1.605, 0.476, 7.084], [0.565, 7.808, 2.975], [0.841, 3.187, 6.566], [7.198, 0.79, 2.311], [5.223, 1.109, 4.22], [9.976, 10.354, 4.409], [0.946, 5.901, 4.991], [8.972, 7.477, 4.663], [9.487, 0.79, 7.227], [4.061, 6.775, 10.12], [6.418, 0.21, 7.564], [4.505, 4.419, 1.385], [4.417, 3.908, 9.256], [10.358, 5.592, 7.225], [9.864, 8.196, 7.28], [3.309, 6.963, 5.45], [3.25, 2.174, 0.329], [0.439, 3.202, 4.04], [9.839, 5.038, 9.793], [3.172, 3.277, 3.455], [1.12, 7.33, 9.004], [4.864, 6.032, 7.857], [6.765, 3.791, 8.206], [7.462, 0.081, 5.112], [9.226, 5.767, 1.66], [8.671, 2.535, 5.538], [2.735, 8.489, 7.484], [0.988, 5.014, 1.918], [0.931, 10.173, 1.685], [6.808, 5.06, 10.354], [7.762, 6.506, 8.539], [9.001, 2.45, 1.142], [1.792, 7.808, 0.744], [2.958, 10.076, 10.429], [8.422, 8.819, 2.539], [3.087, 5.982, 2.972], [4.361, 9.759, 5.85], [6.579, 7.876, 6.283], [5.207, 0.494, 9.874], [0.595, 1.995, 9.146], [1.29, 8.507, 5.352], [7.052, 7.466, 1.014], [9.163, 3.496, 8.148], [8.738, 4.534, 3.783], [2.361, 5.28, 7.727], [5.314, 4.719, 5.418], [6.349, 6.012, 3.416], [1.942, 4.809, 10.156], [5.855, 9.034, 3.499], [2.841, 8.651, 2.988], [8.116, 5.153, 6.064], [4.445, 0.59, 1.907]], "Si": [[0.388, 0.767, 8.051], [3.944, 0.75, 0.344], [1.534, 8.745, 2.031], [6.019, 9.984, 8.937], [7.726, 1.452, 0.762]]}}, "structure_relaxed_by_dft": {"cubic_cell_side_angstrom": 10.505, "positions_angstrom": {"Al": [[9.054, 0.808, 5.427], [2.115, 6.943, 4.0], [8.114, 4.773, 9.008], [5.553, 3.816, 0.117], [3.419, 5.361, 9.159], [10.233, 8.439, 8.939], [7.36, 9.884, 3.446], [8.208, 8.844, 0.71], [10.257, 8.657, 4.33], [5.832, 0.575, 5.825], [5.696, 1.773, 2.6], [2.409, 9.785, 6.054]], "Hf": [[1.368, 6.86, 6.774], [6.21, 6.964, 9.788], [4.686, 7.654, 6.65], [2.9, 8.322, 9.524], [0.106, 1.004, 0.502], [4.629, 4.943, 3.439], [7.754, 2.1, 7.745], [9.946, 3.817, 2.341], [4.197, 9.936, 3.658], [4.906, 3.868, 7.211], [0.3, 6.265, 0.46], [2.175, 2.378, 5.037], [8.308, 7.055, 6.605], [10.053, 4.369, 5.514], [7.084, 3.838, 4.892], [7.987, 6.749, 2.863], [0.652, 4.083, 8.45], [2.548, 3.782, 1.496]], "O": [[9.568, 7.952, 10.48], [4.976, 8.667, 8.643], [7.139, 9.078, 9.684], [0.264, 10.104, 9.206], [8.796, 0.058, 0.647], [2.489, 0.438, 4.618], [6.263, 2.383, 0.887], [6.194, 2.349, 6.282], [3.512, 2.712, 6.43], [7.678, 1.484, 9.593], [0.928, 2.503, 1.503], [6.071, 3.335, 3.279], [1.616, 0.473, 7.061], [0.562, 7.782, 2.953], [0.84, 3.177, 6.557], [7.176, 0.767, 2.301], [5.221, 1.085, 4.208], [9.977, 10.353, 4.388], [0.947, 5.875, 4.973], [8.968, 7.461, 4.662], [9.479, 0.809, 7.204], [4.052, 6.772, 10.118], [6.41, 0.211, 7.547], [4.51, 4.412, 1.401], [4.403, 3.901, 9.248], [10.326, 5.598, 7.214], [9.865, 8.206, 7.26], [3.328, 6.942, 5.387], [3.251, 2.195, 0.344], [0.424, 3.185, 4.036], [9.818, 5.006, 9.779], [3.16, 3.275, 3.472], [1.118, 7.306, 8.977], [4.85, 6.031, 7.88], [6.751, 3.792, 8.178], [7.458, 0.081, 5.104], [9.189, 5.75, 1.649], [8.632, 2.54, 5.509], [2.727, 8.452, 7.446], [0.964, 5.017, 1.924], [0.922, 10.165, 1.69], [6.79, 5.047, 10.328], [7.755, 6.497, 8.529], [8.985, 2.43, 1.149], [1.781, 7.806, 0.724], [2.935, 10.07, 10.398], [8.436, 8.795, 2.548], [3.05, 5.945, 2.908], [4.359, 9.721, 5.842], [6.582, 7.882, 6.302], [5.196, 0.503, 9.853], [0.602, 2.004, 9.12], [1.294, 8.481, 5.313], [7.03, 7.444, 1.038], [9.148, 3.502, 8.094], [8.715, 4.55, 3.778], [2.365, 5.267, 7.698], [5.276, 4.733, 5.444], [6.35, 5.952, 3.478], [1.941, 4.817, 10.135], [5.869, 8.973, 3.494], [2.842, 8.619, 2.963], [8.099, 5.161, 6.059], [4.436, 0.571, 1.902]], "Si": [[0.398, 0.769, 8.032], [3.927, 0.763, 0.342], [1.53, 8.734, 2.016], [5.999, 9.964, 8.918], [7.707, 1.436, 0.758]]}}, "run_times": ["melt and quench on the learned potential PET-MAD-S 1.6 (with VASP's single points, to correct its pressure), 6 runs (97 to 102 atoms): 6,352 to 9,138 s each on 4 vCPUs (AMD EPYC).", "r²SCAN+rVV10 relaxation in VASP, 6 runs (97 to 102 atoms): 208 to 1,040 s each on 16 vCPUs (AMD EPYC, Intel Xeon).", "r²SCAN response to a field in VASP, 4 runs (99 to 102 atoms): 1,426 to 2,015 s each on 16 vCPUs (AMD EPYC).", "r²SCAN+rVV10 force constants in VASP, 4 runs (99 to 102 atoms): 504 to 918 s each on 16 vCPUs (AMD EPYC).", "r²SCAN+rVV10 elastic constants in VASP, 6 runs (97 to 102 atoms): 820 to 1,168 s each on 16 vCPUs (AMD EPYC).", "HSE06 levels in VASP, 4 runs (99 to 102 atoms): 141 to 249 s each on 16 vCPUs (AMD EPYC, Intel Xeon).", "r²SCAN optical spectrum in VASP, 4 runs (99 to 102 atoms): 407 to 681 s each on 16 vCPUs (AMD EPYC)."]}